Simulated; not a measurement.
{"material": "VSn₂ on Ge(001)", "family": "metallic compounds on silicon and germanium", "design": {"semiconductor": "Ge", "face": "(001)", "contact": "VSn2"}, "name": "VSn₂ on Ge(001)", "semiconductor": "Ge", "semiconductor_face": "(001)", "contact": "VSn2", "contact_structure": "relaxed from COD 1528218", "contact_space_group": "Fddd", "spin": "none, so any magnetic order is left out", "terminating_element": null, "segregated_element": null, "method": "Periodic cells of alternating semiconductor and contact, each with two interfaces and its own orientation of the contact, which takes the strain. The learned potential PET-MAD chose each cell's endings and arrangement. Our DFT code then relaxed all but the semiconductor's middle in r²SCAN (PAW, 480 eV). A barrier joins r²SCAN's Fermi level to the bulk's HSE06 band edges through the electrostatic potential in that middle, with spin–orbit coupling in the valence edge. It and the interface energy are means of the cell's two interfaces. The interface energy is against the bulk semiconductor and the strained contact, whose strain energy is the learned potential's, at the chemical potentials given, which are in the middle of any range that is left free, and against the pure element for any added atoms. That with no reservoir has each cell at the potentials that favour it least, of those that the two crystals allow. A relaxation has settled once its forces are under 0.12 eV/Å and the next step promises under 0.03 eV, or once they are under 0.35 eV/Å and two steps have gained under 0.03 eV.", "check_against_measurements": {"summary": "This method failed its comparison with measurements on such contacts. Against published barriers of 12 compound contacts on Si and Ge, half of them sputtered nitrides and most with one reading, it was 0.30 eV off (root mean square). The difference between two contacts was 0.36 eV off, which is worse than the 0.26 eV of predicting none, and had the right sign in only 7 of 18 pairs that differ by 0.2 eV or more. Three of the nitrides, including the worst miss, had an amorphous layer at the interface, which the calculation lacks, but it fails without them too. SiGe and interface energies are unchecked. So these values are this method's, and aren't known to be a real contact's.", "properties": {}}, "known_limit": "In the comparison with measurements, six of the seven contacts on Ge whose electron barriers were calculated under 0.35 eV measure 0.49 to 0.60 eV. So a low calculated electron barrier on Ge, or a high one for holes, is probably not a real contact's.", "notes": ["every interface is clean and at 0 K; the search lets the outer 3 to 4 Å of each crystal mix, which for a reactive metal can take up most or all of the contact, as that may be only 11 Å thick", "the search is short and can miss the lowest arrangement, and the barriers have no image lowering or band bending", "the k-mesh is shifted to leave out the zone's centre, so states at a band's very edge aren't sampled; a negative barrier means that the Fermi level lies in the band, and its size is rough", "VASP supplied the band edges' small steps from the k-mesh to the true extrema, and the spin–orbit shift"], "caution": "Some of these results are doubtful; see the notes after them.", "electron_barrier_eV": 0.69, "hole_barrier_eV": -0.03, "hse06_band_gap_eV": 0.65, "interface_energy_J_per_m2": 0.79, "interface_energy_with_no_reservoir_J_per_m2": 0.85, "values_are": "means over the cells", "cells_without_a_result": 0, "barrier_standard_error_eV": 0.1, "barrier_standard_error_is": "from the 0.14 eV by which such a contact's cells usually scatter", "chemical_potentials_against_the_elements_eV": {"Ge": 0.0, "V": -0.15, "Sn": -0.08}, "cells": [{"contact_face": "(001)", "contact_strains_percent": [4.1, -0.6], "area_angstrom2": 80.5, "formula": "Ge90Sn43V18", "electron_barrier_eV": 0.65, "hole_barrier_eV": 0.0, "interface_energy_J_per_m2": 0.78, "k_mesh": [6, 2, 1], "largest_force_eV_per_angstrom": 0.079, "relaxation_settled": true, "thickest_mixed_layer_angstrom": 0.8, "contact_atoms": 61, "contact_atoms_over_3.6_angstrom_from_the_semiconductors": 48, "structure_from_the_learned_potential": {"lattice_angstrom": [[4.013, 4.013, 0.0], [-12.04, 8.027, 0.0], [2.703, -4.023, 42.877]], "species": ["Sn", "Sn", "Sn", "V", "V", "V", "V", "V", "V", "Sn", "Sn", "Sn", "Sn", "Sn", "Sn", "Sn", "Sn", "Sn", "Ge", "Ge", "Ge", "Ge", "Ge", "Ge", "Ge", "Ge", "Ge", "Ge", "Ge", "Ge", "Ge", "Ge", "Ge", "Ge", "Ge", "Ge", "Ge", "Ge", "Ge", "Ge", "Ge", "Ge", "Ge", "Ge", "Ge", "Ge", "Ge", "Ge", "Ge", "Ge", "Ge", "Ge", "Ge", "Ge", "Ge", "Ge", "Ge", "Ge", "Ge", "Ge", "Ge", "Ge", "Ge", "Ge", "Ge", "Ge", "Ge", "Ge", "Ge", "Ge", "Ge", "Ge", "Ge", "Ge", "Ge", "Ge", "Ge", "Ge", "Ge", "Ge", "Ge", "Ge", "Ge", "Ge", "Ge", "Ge", "Ge", "Ge", "Ge", "Ge", "Ge", "Ge", "Ge", "Ge", "Ge", "Ge", "Ge", "Ge", "Ge", "Ge", "Ge", "Ge", "Ge", "Ge", "Ge", "Ge", "Ge", "Sn", "Ge", "Sn", "Sn", "Sn", "Sn", "Sn", "Sn", "Sn", "Sn", "Sn", "V", "V", "V", "V", "V", "V", "Sn", "Sn", "Sn", "Sn", "Sn", "Sn", "Sn", "Sn", "Sn", "Sn", "Sn", "Sn", "V", "V", "V", "V", "V", "V", "Sn", "Sn", "Sn", "Sn", "Sn", "Sn", "Sn", "Sn", "Sn"], "cartesian_positions_angstrom": [[-4.42, 9.458, -18.251], [2.202, 2.686, -18.204], [-3.113, 4.007, -18.118], [0.254, 0.64, -17.362], [-6.337, 7.425, -17.368], [-9.222, 8.075, -17.356], [-1.068, 5.993, -17.329], [-3.844, 6.758, -17.329], [1.484, 5.322, -17.236], [-7.146, 10.047, -16.82], [-5.788, 4.717, -16.813], [-0.476, 3.277, -16.746], [-4.73, 8.2, -15.174], [-7.94, 7.056, -15.136], [-2.768, 5.758, -15.108], [2.63, 3.954, -15.061], [-10.262, 9.118, -15.025], [0.267, 6.001, -14.864], [-11.803, 8.18, -12.948], [-3.13, 4.01, -12.919], [-0.565, 4.138, -12.852], [-7.345, 7.917, -12.649], [-4.808, 7.946, -12.544], [-7.911, 10.099, -11.532], [-0.007, 2.11, -11.486], [-4.021, 5.896, -11.417], [-0.009, 6.078, -11.369], [-8.039, 5.959, -11.301], [2.055, 2.064, -10.1], [-1.98, 1.979, -9.982], [-2.022, 6.11, -9.945], [-6.037, 10.104, -9.918], [-6.004, 5.864, -9.911], [-6.023, 8.0, -8.582], [-1.997, 4.026, -8.584], [-10.023, 8.118, -8.56], [2.04, 4.002, -8.56], [-2.025, 7.99, -8.402], [0.01, 4.01, -7.143], [-8.018, 8.042, -7.129], [0.017, 0.024, -7.116], [-3.975, 4.0, -7.088], [-4.063, 8.025, -7.072], [-0.003, 2.021, -5.686], [-8.038, 6.038, -5.683], [-8.015, 10.046, -5.692], [0.011, 6.002, -5.683], [-4.017, 6.011, -5.669], [-6.02, 10.033, -4.257], [-2.007, 6.02, -4.257], [-6.02, 6.02, -4.257], [2.007, 2.007, -4.257], [-2.007, 2.007, -4.257], [-10.033, 8.027, -2.838], [-2.007, 8.027, -2.838], [-6.02, 8.027, -2.838], [2.007, 4.013, -2.838], [-2.007, 4.013, -2.838], [-4.013, 8.027, -1.419], [0.0, 4.013, -1.419], [-4.013, 4.013, -1.419], [-8.027, 8.027, -1.419], [4.013, 4.013, -1.419], [-8.027, 6.02, 0.0], [0.0, 6.02, 0.0], [-4.013, 6.02, 0.0], [-8.027, 10.033, 0.0], [0.0, 2.007, 0.0], [-2.007, 6.02, 1.419], [2.007, 2.007, 1.419], [-2.007, 2.007, 1.419], [-6.02, 6.02, 1.419], [-6.02, 10.033, 1.419], [-2.007, 8.027, 2.838], [2.007, 4.013, 2.838], [-2.007, 4.013, 2.838], [-6.02, 8.027, 2.838], [-10.033, 8.027, 2.838], [0.0, 4.013, 4.257], [-8.027, 8.027, 4.257], [4.013, 4.013, 4.257], [-4.013, 4.013, 4.257], [-4.013, 8.027, 4.257], [-0.007, 6.031, 5.669], [-7.996, 10.027, 5.68], [-0.022, 1.997, 5.679], [-4.065, 6.02, 5.68], [-7.994, 6.022, 5.711], [-2.044, 6.06, 7.042], [-10.026, 9.957, 7.055], [-2.036, 2.05, 7.115], [-5.988, 10.043, 7.131], [-6.012, 5.99, 7.211], [1.951, 3.953, 8.391], [-2.08, 4.137, 8.515], [-5.94, 8.062, 8.589], [-9.991, 8.015, 8.602], [-2.017, 7.922, 8.628], [3.903, 4.023, 9.828], [-0.029, 4.091, 9.854], [-7.908, 7.951, 10.04], [-4.018, 3.994, 10.075], [-3.992, 7.961, 10.146], [-0.64, 2.059, 11.071], [0.717, 5.958, 11.36], [-7.303, 5.982, 11.444], [-4.643, 5.96, 11.564], [-8.089, 10.085, 11.6], [1.417, 1.924, 12.392], [-11.016, 7.809, 13.816], [-8.42, 6.116, 13.934], [-0.227, 6.075, 13.917], [-3.389, 4.942, 13.968], [-5.432, 7.399, 14.104], [1.914, 3.753, 14.138], [-2.416, 8.044, 15.682], [-1.088, 2.691, 15.735], [-7.815, 9.285, 15.769], [-9.83, 7.299, 16.201], [-1.684, 5.396, 16.248], [0.79, 4.787, 16.247], [3.664, 3.966, 16.267], [-7.02, 6.669, 16.283], [-4.465, 6.056, 16.281], [1.57, 1.998, 17.051], [-3.751, 3.42, 17.118], [-5.072, 8.71, 17.148], [-1.556, 1.084, 18.579], [-8.24, 7.758, 18.6], [-2.874, 6.47, 18.601], [-0.633, 4.262, 18.612], [-7.31, 10.929, 18.616], [-5.962, 5.583, 18.628], [-3.739, 3.353, 20.144], [1.6, 2.005, 20.124], [-5.099, 8.699, 20.163], [-1.068, 2.669, 20.843], [-7.793, 9.346, 20.857], [-2.416, 8.026, 20.854], [0.935, 4.671, 20.94], [-9.781, 7.359, 20.954], [-4.42, 6.021, 20.949], [-1.732, 5.359, 21.643], [3.604, 4.009, 21.67], [-7.101, 6.689, 21.661], [-2.606, 2.251, 23.167], [-9.324, 8.917, 23.212], [-3.983, 7.594, 23.167], [0.47, 3.092, 23.201], [-6.264, 9.776, 23.217], [-4.883, 4.451, 23.193]]}, "structure_relaxed_in_r2scan": {"lattice_angstrom": [[4.013, 4.013, 0.0], [-12.04, 8.027, 0.0], [2.794, -4.036, 42.784]], "species": ["Sn", "Sn", "Sn", "V", "V", "V", "V", "V", "V", "Sn", "Sn", "Sn", "Sn", "Sn", "Sn", "Sn", "Sn", "Sn", "Ge", "Ge", "Ge", "Ge", "Ge", "Ge", "Ge", "Ge", "Ge", "Ge", "Ge", "Ge", "Ge", "Ge", "Ge", "Ge", "Ge", "Ge", "Ge", "Ge", "Ge", "Ge", "Ge", "Ge", "Ge", "Ge", "Ge", "Ge", "Ge", "Ge", "Ge", "Ge", "Ge", "Ge", "Ge", "Ge", "Ge", "Ge", "Ge", "Ge", "Ge", "Ge", "Ge", "Ge", "Ge", "Ge", "Ge", "Ge", "Ge", "Ge", "Ge", "Ge", "Ge", "Ge", "Ge", "Ge", "Ge", "Ge", "Ge", "Ge", "Ge", "Ge", "Ge", "Ge", "Ge", "Ge", "Ge", "Ge", "Ge", "Ge", "Ge", "Ge", "Ge", "Ge", "Ge", "Ge", "Ge", "Ge", "Ge", "Ge", "Ge", "Ge", "Ge", "Ge", "Ge", "Ge", "Ge", "Ge", "Ge", "Sn", "Ge", "Sn", "Sn", "Sn", "Sn", "Sn", "Sn", "Sn", "Sn", "Sn", "V", "V", "V", "V", "V", "V", "Sn", "Sn", "Sn", "Sn", "Sn", "Sn", "Sn", "Sn", "Sn", "Sn", "Sn", "Sn", "V", "V", "V", "V", "V", "V", "Sn", "Sn", "Sn", "Sn", "Sn", "Sn", "Sn", "Sn", "Sn"], "cartesian_positions_angstrom": [[-4.461, 9.442, -18.178], [2.134, 2.635, -18.132], [-3.173, 3.968, -18.032], [0.134, 0.619, -17.267], [-6.462, 7.456, -17.296], [-9.191, 8.049, -17.305], [-1.189, 6.002, -17.281], [-3.808, 6.748, -17.266], [1.503, 5.273, -17.162], [-7.184, 10.057, -16.709], [-5.841, 4.746, -16.682], [-0.516, 3.272, -16.622], [-4.789, 8.206, -15.102], [-7.992, 6.999, -15.037], [-2.828, 5.726, -15.021], [2.54, 3.869, -14.955], [-10.285, 9.082, -14.951], [0.192, 5.982, -14.789], [-11.856, 8.168, -12.898], [-3.162, 3.993, -12.809], [-0.603, 4.146, -12.762], [-7.353, 7.904, -12.576], [-4.821, 7.921, -12.492], [-7.93, 10.082, -11.486], [-0.012, 2.105, -11.438], [-4.041, 5.894, -11.345], [-0.014, 6.053, -11.293], [-8.055, 5.935, -11.27], [2.046, 2.062, -10.062], [-1.979, 1.984, -9.936], [-2.038, 6.113, -9.902], [-6.044, 10.085, -9.896], [-6.032, 5.855, -9.878], [-6.038, 7.99, -8.572], [-1.992, 4.028, -8.559], [-10.034, 8.101, -8.548], [2.04, 3.998, -8.53], [-2.037, 7.992, -8.37], [0.012, 4.012, -7.124], [-8.028, 8.03, -7.123], [0.018, 0.018, -7.1], [-3.978, 3.999, -7.08], [-4.081, 8.019, -7.064], [-0.005, 2.017, -5.68], [-8.041, 6.03, -5.677], [-8.014, 10.034, -5.689], [0.013, 6.005, -5.676], [-4.019, 6.009, -5.664], [-6.02, 10.033, -4.257], [-2.007, 6.02, -4.257], [-6.02, 6.02, -4.257], [2.007, 2.007, -4.257], [-2.007, 2.007, -4.257], [-10.033, 8.027, -2.838], [-2.007, 8.027, -2.838], [-6.02, 8.027, -2.838], [2.007, 4.013, -2.838], [-2.007, 4.013, -2.838], [-4.013, 8.027, -1.419], [0.0, 4.013, -1.419], [-4.013, 4.013, -1.419], [-8.027, 8.027, -1.419], [4.013, 4.013, -1.419], [-8.027, 6.02, 0.0], [0.0, 6.02, 0.0], [-4.013, 6.02, 0.0], [-8.027, 10.033, 0.0], [0.0, 2.007, 0.0], [-2.007, 6.02, 1.419], [2.007, 2.007, 1.419], [-2.007, 2.007, 1.419], [-6.02, 6.02, 1.419], [-6.02, 10.033, 1.419], [-2.007, 8.027, 2.838], [2.007, 4.013, 2.838], [-2.007, 4.013, 2.838], [-6.02, 8.027, 2.838], [-10.033, 8.027, 2.838], [0.0, 4.013, 4.257], [-8.027, 8.027, 4.257], [4.013, 4.013, 4.257], [-4.013, 4.013, 4.257], [-4.013, 8.027, 4.257], [-0.002, 6.032, 5.663], [-8.002, 10.03, 5.667], [-0.028, 1.999, 5.673], [-4.064, 6.022, 5.674], [-7.996, 6.021, 5.708], [-2.039, 6.057, 7.019], [-10.029, 9.964, 7.03], [-2.037, 2.056, 7.112], [-5.998, 10.054, 7.108], [-6.009, 5.987, 7.2], [1.948, 3.953, 8.35], [-2.074, 4.15, 8.494], [-5.95, 8.069, 8.538], [-9.995, 8.031, 8.565], [-2.012, 7.914, 8.6], [3.902, 4.065, 9.77], [-0.013, 4.095, 9.812], [-7.916, 7.961, 9.982], [-4.012, 3.988, 10.053], [-4.01, 7.947, 10.087], [-0.643, 2.081, 11.03], [0.72, 5.943, 11.32], [-7.334, 5.97, 11.36], [-4.685, 5.972, 11.52], [-8.103, 10.12, 11.523], [1.414, 1.846, 12.331], [-11.008, 7.744, 13.78], [-8.383, 6.056, 13.87], [-0.185, 6.003, 13.881], [-3.386, 4.856, 13.956], [-5.337, 7.338, 14.107], [1.916, 3.562, 14.164], [-2.354, 8.034, 15.612], [-1.033, 2.694, 15.661], [-7.788, 9.262, 15.73], [-9.739, 7.231, 16.169], [-1.708, 5.397, 16.212], [0.914, 4.767, 16.215], [3.643, 3.952, 16.227], [-7.033, 6.64, 16.218], [-4.352, 6.016, 16.279], [1.593, 1.922, 17.05], [-3.71, 3.381, 17.074], [-5.027, 8.653, 17.11], [-1.5, 1.064, 18.563], [-8.216, 7.737, 18.58], [-2.835, 6.456, 18.584], [-0.591, 4.244, 18.565], [-7.278, 10.912, 18.565], [-5.905, 5.576, 18.599], [-3.712, 3.321, 20.1], [1.632, 1.978, 20.062], [-5.066, 8.681, 20.099], [-1.042, 2.635, 20.829], [-7.738, 9.35, 20.838], [-2.39, 8.007, 20.835], [0.981, 4.657, 20.888], [-9.759, 7.332, 20.917], [-4.381, 6.014, 20.916], [-1.696, 5.327, 21.652], [3.632, 3.986, 21.702], [-7.075, 6.669, 21.682], [-2.561, 2.242, 23.156], [-9.276, 8.896, 23.204], [-3.916, 7.572, 23.163], [0.517, 3.082, 23.156], [-6.253, 9.769, 23.196], [-4.85, 4.45, 23.151]]}}, {"contact_face": "(001)", "contact_strains_percent": [3.1, 0.5], "area_angstrom2": 80.5, "formula": "Ge85Sn55V24", "electron_barrier_eV": 0.72, "hole_barrier_eV": -0.07, "interface_energy_J_per_m2": 0.8, "k_mesh": [6, 2, 1], "largest_force_eV_per_angstrom": 0.105, "relaxation_settled": true, "thickest_mixed_layer_angstrom": 0.7, "contact_atoms": 79, "contact_atoms_over_3.6_angstrom_from_the_semiconductors": 66, "structure_from_the_learned_potential": {"lattice_angstrom": [[4.013, 4.013, 0.0], [-12.04, 8.027, 0.0], [-4.886, 0.267, 45.893]], "species": ["Sn", "Sn", "Sn", "V", "V", "V", "V", "V", "V", "Sn", "Sn", "Sn", "Sn", "Sn", "Sn", "Sn", "Sn", "Sn", "Ge", "Ge", "Ge", "Sn", "Ge", "Ge", "Ge", "Ge", "Ge", "Ge", "Ge", "Ge", "Ge", "Ge", "Ge", "Ge", "Ge", "Ge", "Ge", "Ge", "Ge", "Ge", "Ge", "Ge", "Ge", "Ge", "Ge", "Ge", "Ge", "Ge", "Ge", "Ge", "Ge", "Ge", "Ge", "Ge", "Ge", "Ge", "Ge", "Ge", "Ge", "Ge", "Ge", "Ge", "Ge", "Ge", "Ge", "Ge", "Ge", "Ge", "Ge", "Ge", "Ge", "Ge", "Ge", "Ge", "Ge", "Ge", "Ge", "Ge", "Ge", "Ge", "Ge", "Ge", "Ge", "Ge", "Ge", "Ge", "Ge", "Ge", "Ge", "Ge", "Ge", "Ge", "Ge", "Ge", "Ge", "Ge", "Ge", "Ge", "Ge", "Ge", "Ge", "Ge", "Ge", "Ge", "Sn", "Sn", "Sn", "Sn", "Sn", "Sn", "Sn", "Sn", "Sn", "V", "V", "V", "V", "V", "V", "Sn", "Sn", "Sn", "Sn", "Sn", "Sn", "Sn", "Sn", "Sn", "Sn", "Sn", "Sn", "V", "V", "V", "V", "V", "V", "Sn", "Sn", "Sn", "Sn", "Sn", "Sn", "Sn", "Sn", "Sn", "Sn", "Sn", "Sn", "V", "V", "V", "V", "V", "V", "Sn", "Sn", "Sn", "Sn", "Sn", "Sn", "Sn", "Sn", "Sn"], "cartesian_positions_angstrom": [[-1.182, 6.586, -18.408], [0.194, 1.351, -18.364], [-6.484, 7.99, -18.265], [-0.608, 3.965, -17.561], [-5.897, 5.213, -17.548], [-7.252, 10.754, -17.511], [-3.149, 4.555, -17.512], [-8.406, 5.947, -17.475], [2.276, 3.329, -17.436], [-9.138, 8.683, -16.968], [-3.859, 7.204, -17.0], [-2.529, 1.92, -16.966], [-4.748, 3.835, -15.298], [-5.988, 9.988, -15.258], [0.586, 2.915, -15.262], [3.763, 4.057, -15.208], [-1.715, 5.043, -15.176], [-6.917, 5.889, -15.123], [-6.269, 7.974, -13.648], [-3.403, 4.13, -13.027], [-3.94, 8.131, -12.949], [-8.782, 8.014, -12.899], [0.81, 3.927, -12.738], [3.338, 3.992, -12.568], [0.21, 6.088, -11.589], [-3.872, 6.069, -11.563], [0.041, 2.019, -11.332], [-8.124, 5.976, -11.335], [-8.165, 10.018, -11.263], [-1.868, 6.069, -10.122], [-5.965, 6.034, -10.097], [-1.975, 2.094, -9.941], [-6.091, 9.977, -9.902], [1.951, 1.958, -9.793], [-5.961, 4.038, -8.638], [-1.968, 4.115, -8.57], [-6.026, 7.96, -8.539], [1.988, 4.061, -8.507], [-10.063, 7.957, -8.446], [-3.973, 8.015, -7.169], [-3.993, 4.057, -7.151], [-0.007, 4.06, -7.09], [-8.019, 7.976, -7.084], [3.981, 4.007, -7.061], [-0.004, 2.029, -5.678], [-8.022, 5.978, -5.68], [-8.033, 10.008, -5.674], [0.004, 6.068, -5.687], [-4.007, 6.036, -5.696], [-6.02, 10.033, -4.257], [-2.007, 6.02, -4.257], [-6.02, 6.02, -4.257], [2.007, 2.007, -4.257], [-2.007, 2.007, -4.257], [-10.033, 8.027, -2.838], [-2.007, 8.027, -2.838], [-6.02, 8.027, -2.838], [2.007, 4.013, -2.838], [-2.007, 4.013, -2.838], [-4.013, 8.027, -1.419], [0.0, 4.013, -1.419], [-4.013, 4.013, -1.419], [-8.027, 8.027, -1.419], [4.013, 4.013, -1.419], [-8.027, 6.02, 0.0], [0.0, 6.02, 0.0], [-4.013, 6.02, 0.0], [-8.027, 10.033, 0.0], [0.0, 2.007, 0.0], [-2.007, 6.02, 1.419], [2.007, 2.007, 1.419], [-2.007, 2.007, 1.419], [-6.02, 6.02, 1.419], [-6.02, 10.033, 1.419], [-2.007, 8.027, 2.838], [2.007, 4.013, 2.838], [-2.007, 4.013, 2.838], [-6.02, 8.027, 2.838], [-10.033, 8.027, 2.838], [0.0, 4.013, 4.257], [-8.027, 8.027, 4.257], [4.013, 4.013, 4.257], [-4.013, 4.013, 4.257], [-4.013, 8.027, 4.257], [-0.032, 6.018, 5.716], [-8.051, 10.044, 5.695], [0.073, 2.007, 5.696], [-4.056, 6.009, 5.608], [-8.024, 6.021, 5.715], [-1.95, 1.98, 7.061], [-2.15, 6.025, 7.079], [-5.96, 5.992, 7.108], [-6.059, 10.045, 7.114], [-9.991, 10.064, 7.236], [-2.074, 3.982, 8.458], [-5.984, 8.011, 8.516], [-2.145, 8.006, 8.58], [-9.959, 8.002, 8.624], [2.056, 4.112, 8.668], [-4.104, 3.2, 9.696], [-0.116, 4.673, 9.809], [-7.928, 7.45, 9.984], [-4.042, 8.898, 10.073], [0.128, 0.224, 10.09], [-6.109, 8.307, 12.004], [1.049, 1.764, 12.18], [-8.139, 10.662, 12.208], [-1.0, 4.076, 12.292], [-6.334, 5.233, 12.274], [-3.886, 3.291, 12.326], [-8.807, 7.543, 13.888], [-3.353, 6.231, 13.955], [1.978, 4.877, 13.98], [-6.094, 6.952, 14.418], [-6.765, 9.499, 14.436], [-11.443, 8.263, 14.466], [-0.642, 5.693, 14.479], [-5.32, 4.157, 14.531], [0.006, 2.801, 14.564], [-4.059, 8.914, 15.257], [-9.393, 10.209, 15.364], [-2.619, 3.581, 15.414], [-7.175, 7.998, 16.798], [-1.798, 6.687, 16.855], [-0.463, 1.304, 16.866], [-4.968, 5.775, 16.81], [0.406, 4.44, 16.844], [-10.321, 7.085, 16.802], [-9.398, 10.227, 18.388], [-4.045, 8.892, 18.346], [-2.689, 3.55, 18.407], [-8.739, 7.55, 19.062], [-3.385, 6.228, 19.072], [1.973, 4.881, 19.101], [-6.064, 6.89, 19.16], [-0.694, 5.559, 19.198], [-11.403, 8.217, 19.191], [-6.721, 9.554, 19.875], [-5.388, 4.222, 19.886], [-0.023, 2.874, 19.909], [-7.628, 6.446, 21.415], [-2.262, 5.119, 21.437], [3.088, 3.774, 21.451], [-9.842, 8.661, 21.443], [-4.492, 7.33, 21.418], [0.874, 5.996, 21.453], [-6.733, 9.569, 22.976], [-5.384, 4.204, 22.976], [-0.025, 2.877, 23.002], [-4.06, 8.894, 23.668], [-2.705, 3.556, 23.698], [-9.399, 10.241, 23.702], [-8.737, 7.547, 23.787], [-3.382, 6.207, 23.781], [1.983, 4.884, 23.812], [-11.398, 8.236, 24.532], [-6.06, 6.878, 24.462], [-0.695, 5.562, 24.503], [-5.188, 9.97, 26.028], [-3.837, 4.63, 26.051], [1.536, 3.312, 26.076], [-2.95, 7.773, 26.005], [-1.572, 2.47, 26.047], [-8.278, 9.12, 26.025]]}, "structure_relaxed_in_r2scan": {"lattice_angstrom": [[4.013, 4.013, 0.0], [-12.04, 8.027, 0.0], [-4.829, 0.257, 45.748]], "species": ["Sn", "Sn", "Sn", "V", "V", "V", "V", "V", "V", "Sn", "Sn", "Sn", "Sn", "Sn", "Sn", "Sn", "Sn", "Sn", "Ge", "Ge", "Ge", "Sn", "Ge", "Ge", "Ge", "Ge", "Ge", "Ge", "Ge", "Ge", "Ge", "Ge", "Ge", "Ge", "Ge", "Ge", "Ge", "Ge", "Ge", "Ge", "Ge", "Ge", "Ge", "Ge", "Ge", "Ge", "Ge", "Ge", "Ge", "Ge", "Ge", "Ge", "Ge", "Ge", "Ge", "Ge", "Ge", "Ge", "Ge", "Ge", "Ge", "Ge", "Ge", "Ge", "Ge", "Ge", "Ge", "Ge", "Ge", "Ge", "Ge", "Ge", "Ge", "Ge", "Ge", "Ge", "Ge", "Ge", "Ge", "Ge", "Ge", "Ge", "Ge", "Ge", "Ge", "Ge", "Ge", "Ge", "Ge", "Ge", "Ge", "Ge", "Ge", "Ge", "Ge", "Ge", "Ge", "Ge", "Ge", "Ge", "Ge", "Ge", "Ge", "Ge", "Sn", "Sn", "Sn", "Sn", "Sn", "Sn", "Sn", "Sn", "Sn", "V", "V", "V", "V", "V", "V", "Sn", "Sn", "Sn", "Sn", "Sn", "Sn", "Sn", "Sn", "Sn", "Sn", "Sn", "Sn", "V", "V", "V", "V", "V", "V", "Sn", "Sn", "Sn", "Sn", "Sn", "Sn", "Sn", "Sn", "Sn", "Sn", "Sn", "Sn", "V", "V", "V", "V", "V", "V", "Sn", "Sn", "Sn", "Sn", "Sn", "Sn", "Sn", "Sn", "Sn"], "cartesian_positions_angstrom": [[-1.263, 6.545, -18.296], [0.13, 1.343, -18.285], [-6.554, 7.974, -18.141], [-0.607, 3.951, -17.517], [-5.924, 5.174, -17.502], [-7.241, 10.763, -17.455], [-3.256, 4.538, -17.413], [-8.511, 5.955, -17.418], [2.158, 3.364, -17.367], [-9.198, 8.721, -16.82], [-3.928, 7.197, -16.841], [-2.569, 1.94, -16.836], [-4.832, 3.748, -15.204], [-6.047, 9.999, -15.141], [0.526, 2.87, -15.163], [3.703, 4.074, -15.135], [-1.772, 5.01, -15.083], [-6.95, 5.844, -15.043], [-6.246, 7.934, -13.6], [-3.477, 4.14, -12.963], [-3.948, 8.155, -12.846], [-8.784, 8.0, -12.875], [0.798, 3.934, -12.661], [3.325, 3.984, -12.501], [0.192, 6.086, -11.525], [-3.881, 6.075, -11.49], [0.041, 2.014, -11.287], [-8.124, 6.001, -11.265], [-8.172, 10.012, -11.218], [-1.88, 6.051, -10.066], [-5.974, 6.041, -10.038], [-1.979, 2.086, -9.895], [-6.094, 9.963, -9.854], [1.947, 1.948, -9.746], [-5.964, 4.027, -8.603], [-1.97, 4.104, -8.523], [-6.035, 7.956, -8.488], [1.982, 4.055, -8.475], [-10.071, 7.948, -8.414], [-3.975, 8.01, -7.141], [-3.998, 4.052, -7.125], [-0.008, 4.06, -7.059], [-8.031, 7.971, -7.052], [3.975, 4.001, -7.037], [-0.004, 2.026, -5.666], [-8.02, 5.971, -5.663], [-8.035, 10.004, -5.66], [0.0, 6.069, -5.671], [-4.005, 6.03, -5.68], [-6.02, 10.033, -4.257], [-2.007, 6.02, -4.257], [-6.02, 6.02, -4.257], [2.007, 2.007, -4.257], [-2.007, 2.007, -4.257], [-10.033, 8.027, -2.838], [-2.007, 8.027, -2.838], [-6.02, 8.027, -2.838], [2.007, 4.013, -2.838], [-2.007, 4.013, -2.838], [-4.013, 8.027, -1.419], [0.0, 4.013, -1.419], [-4.013, 4.013, -1.419], [-8.027, 8.027, -1.419], [4.013, 4.013, -1.419], [-8.027, 6.02, 0.0], [0.0, 6.02, 0.0], [-4.013, 6.02, 0.0], [-8.027, 10.033, 0.0], [0.0, 2.007, 0.0], [-2.007, 6.02, 1.419], [2.007, 2.007, 1.419], [-2.007, 2.007, 1.419], [-6.02, 6.02, 1.419], [-6.02, 10.033, 1.419], [-2.007, 8.027, 2.838], [2.007, 4.013, 2.838], [-2.007, 4.013, 2.838], [-6.02, 8.027, 2.838], [-10.033, 8.027, 2.838], [0.0, 4.013, 4.257], [-8.027, 8.027, 4.257], [4.013, 4.013, 4.257], [-4.013, 4.013, 4.257], [-4.013, 8.027, 4.257], [-0.021, 6.016, 5.708], [-8.055, 10.052, 5.674], [0.075, 2.007, 5.684], [-4.041, 6.011, 5.583], [-8.02, 6.023, 5.699], [-1.947, 1.99, 7.048], [-2.142, 6.024, 7.051], [-5.944, 5.994, 7.067], [-6.052, 10.055, 7.081], [-9.99, 10.064, 7.215], [-2.078, 3.992, 8.442], [-5.992, 8.017, 8.453], [-2.136, 8.012, 8.524], [-9.956, 8.007, 8.592], [2.056, 4.11, 8.633], [-4.111, 3.22, 9.662], [-0.11, 4.686, 9.753], [-7.903, 7.427, 9.907], [-4.056, 8.882, 9.956], [0.131, 0.192, 10.051], [-6.108, 8.262, 11.942], [1.069, 1.742, 12.12], [-8.184, 10.614, 12.139], [-1.034, 4.052, 12.222], [-6.338, 5.196, 12.187], [-3.85, 3.218, 12.287], [-8.793, 7.512, 13.757], [-3.308, 6.195, 13.836], [2.01, 4.854, 13.872], [-6.073, 6.86, 14.395], [-6.778, 9.508, 14.401], [-11.436, 8.184, 14.393], [-0.595, 5.603, 14.449], [-5.316, 4.195, 14.488], [0.008, 2.833, 14.519], [-4.08, 8.872, 15.155], [-9.415, 10.171, 15.27], [-2.612, 3.563, 15.336], [-7.175, 7.973, 16.724], [-1.772, 6.675, 16.792], [-0.45, 1.295, 16.793], [-4.93, 5.786, 16.768], [0.442, 4.424, 16.808], [-10.295, 7.063, 16.742], [-9.4, 10.206, 18.287], [-4.042, 8.877, 18.23], [-2.676, 3.533, 18.318], [-8.71, 7.528, 18.995], [-3.345, 6.22, 19.026], [2.01, 4.858, 19.053], [-6.07, 6.878, 19.121], [-0.702, 5.552, 19.169], [-11.416, 8.197, 19.154], [-6.716, 9.534, 19.79], [-5.376, 4.22, 19.813], [-0.019, 2.863, 19.836], [-7.616, 6.425, 21.36], [-2.247, 5.098, 21.396], [3.098, 3.746, 21.408], [-9.845, 8.651, 21.375], [-4.498, 7.333, 21.348], [0.878, 6.001, 21.389], [-6.73, 9.566, 22.945], [-5.372, 4.196, 22.954], [-0.012, 2.871, 22.976], [-4.051, 8.864, 23.592], [-2.688, 3.52, 23.626], [-9.392, 10.206, 23.617], [-8.742, 7.562, 23.714], [-3.385, 6.231, 23.715], [1.995, 4.904, 23.756], [-11.396, 8.219, 24.51], [-6.071, 6.867, 24.406], [-0.697, 5.555, 24.452], [-5.197, 9.975, 25.948], [-3.825, 4.64, 25.968], [1.556, 3.329, 26.0], [-2.928, 7.765, 25.952], [-1.536, 2.464, 25.996], [-8.291, 9.09, 25.973]]}}], "notes_on_the_results": {"notes": ["at hole barriers under 0.02 eV the Fermi level is inside r²SCAN's own valence band, whose holes may hold the barrier up", "the search could add or remove atoms at the chemical potentials given, as if from a reservoir, and the interface energy includes what that gained; had the two crystals been their only source, with pure elements left over, the same cells would give 0.85 J/m², or less if those elements reacted in turn"]}, "run_times": ["structure search with the learned potential PET-MAD, 2 runs (151 to 164 atoms): 677 to 760 s each on 16 vCPUs (AMD EPYC, Intel Xeon).", "r²SCAN relaxation in our DFT code, 2 runs (151 to 164 atoms): 476 to 513 s each on 16 vCPUs (AMD EPYC).", "r²SCAN single point in our DFT code (151 atoms): 270 s on 60 vCPUs (AMD EPYC).", "r²SCAN single point in our DFT code (164 atoms): 163 s on 60 vCPUs (AMD EPYC)."]}